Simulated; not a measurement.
{"material": "Fd-3m YIr₂(100) on P2₁2₁2 Pd₇Se₄(100)", "family": "joints between two conductors", "design": {"substrate": "Pd7Se4", "film": "YIr2", "fit": 1}, "method": "One abrupt interface between two stoichiometric slabs in vacuum, at 0 K, with the film strained to the substrate. Indices are on the axes of each space group's standard setting. Each crystal was relaxed beforehand in r²SCAN+rVV10 in VASP. The learned potential PET-MAD ranked its faces and endings, and with D3 chose the arrangement, and but for magnetic metals and some other magnets set the film's thinning and inner displacements and each slab's far face, which DFT holds as they are. r²SCAN+rVV10 in our DFT code (PAW, 480 eV, dipole correction) relaxed up to 6 Å on each side of the interface, and the same atoms of each slab alone, for up to three pairs of endings. The values are those of the pair with the highest work of separation less the cost of its two cuts, which is the potential's less what the bare slabs gain in DFT.", "check_against_measurements": {"summary": "The works were compared with published values for 30 pairs. The 6 pairs of solid elements, whose values rest on estimated surface energies, were 0.27 J/m² off (root mean square), but the 24 of a metal on a carbide, nitride or boride, mostly measured as liquid drops and then raised by 28% (the median by which the solid metals' calculated surface energies exceed their liquids' measured surface tensions), were 1.3 J/m² too high on average, and their differences hardly beat predicting none (1.15 against 1.26 J/m²). The work functions of 41 faces, nearly all of elements, were 0.31 eV off, and 0.11 eV too low on average. Works between other compounds, and the distance, are unchecked. About a fifth of the library was added after this comparison: most of its magnets, ordered alloys and semimetals, every crystal of over 24 atoms, and those with Pr, Nd or a noble gas.", "properties": {"work of separation": {"bar": "missed, with an error in a change of 1.18 J/m², against a bar of 0.45 and 1.44 for predicting no change", "least_change_taken_as_resolved": "1.45 J/m²"}, "contact potential": {"bar": "missed, with an error in a change of 0.41 eV, against a bar of 0.30 and 0.82 for predicting no change", "least_change_taken_as_resolved": "0.45 eV"}}}, "warnings": ["Nothing tests how far the two crystals would react in time, or whether this interface could be grown. Other faces, endings or oxygen contents can give very different values."], "caution": "Some of these results are doubtful; see the notes after them.", "substrate": {"formula": "Pd7Se4", "space_group": "P2_12_12", "lattice_lengths_A": [6.988, 10.298, 5.315], "face": "(100)", "cells_in_the_ending": 1, "outer_planes_before_relaxing": "Pd, PdSe at 0.9 Å, Pd₂ at 1.4 Å, PdSe₂ at 2.2 Å", "on_the_relaxed_bare_face": "each element's outermost atom lies at a depth of 0.0 Å for Se and 0.6 Å for Pd", "bare_work_function_eV": 5.2}, "film": {"formula": "YIr2", "space_group": "Fd-3m", "lattice_lengths_A": [7.514, 7.514, 7.514], "face": "(100)", "cells_in_the_ending": 1, "outer_planes_before_relaxing": "Y, Ir₂ at 0.9 Å, Y at 1.9 Å, Ir₂ at 2.8 Å", "on_the_relaxed_bare_face": "each element's outermost atom lies at a depth of 0.0 Å for Y and 0.9 Å for Ir", "note": "The lattice lengths are the unstrained crystal's, and the bare levels the strained film's.", "bare_work_function_eV": 3.2}, "fit": "2 cells of YIr₂(100) on 1 of Pd₇Se₄(100), with [011] along [001], in 54.7 Å² and 86 atoms; the film is strained by +0.0% and −3.1% in the plane and +2.0% along its normal", "values": {"work_of_separation_J_per_m2": 3.49, "shortest_distance_across_A": 2.62, "contact_potential_eV": -2.0}, "standard_errors": {}, "definitions": {"work_of_separation_J_per_m2": "The energy to part the interface into two relaxed slabs, with the film still strained.", "shortest_distance_across_A": "The shortest distance between an atom of the substrate and one of the film.", "contact_potential_eV": "The film's work function less the substrate's, on the bare faces that join."}, "search": ["the learned potential PET-MAD, with D3's dispersion, relaxed 96 placings of 9 pairs of endings, and has a work of separation of 3.71 J/m² for this one", "Pd₇Se₄ ends, before relaxing and in one cell of its face, in Pd, PdSe at 0.9 Å, Pd₂ at 1.4 Å, PdSe₂ at 2.2 Å", "YIr₂ ends, before relaxing and in one cell of its face, in Y, Ir₂ at 0.9 Å, Y at 1.9 Å, Ir₂ at 2.8 Å"], "other_endings": ["in the same DFT with YIr₂ ending in Ir, Y at 0.9 Å, Ir₂ at 1.9 Å, Y at 2.8 Å (the cut goes through a plane of Ir₂, and leaves it partly filled, with Ir), which ranks 0.22 J/m² behind: contact potential −1.43 eV and work of separation 3.53 J/m², with a bare work function of 3.78 eV for YIr₂ and Ir–Se nearest across (its joined cell's furthest atom, of Pd, moved 1.94 Å; less sure, for a rearranged joined cell, a rearranged bare slab and the start of a reaction or of mixing)", "in the same DFT with Pd₇Se₄ ending in PdSe, Pd₂ at 0.6 Å, PdSe₂ at 1.3 Å, Pd₂ at 2.1 Å, which ranks 0.36 J/m² behind: contact potential −1.79 eV and work of separation 3.16 J/m², with a bare work function of 4.99 eV for Pd₇Se₄ and Ir–Se nearest across (its joined cell's furthest atom, of Pd, moved 1.69 Å; less sure, for a rearranged joined cell)"], "bonding": "shortest distance across 2.62 Å (Ir–Pd, the film's atom first); contacts within 1.17 times their covalent radii and 0.7 Å of both atoms' shortest: Ir–Pd 14.6 per nm² at 2.62–2.90 Å, Ir–Se 1.8 per nm² at 2.78 Å, Y–Se 11.0 per nm² at 2.82–3.03 Å, Y–Pd 21.9 per nm² at 2.86–3.31 Å", "structure": {"cell_A": [[5.315, 0.0, 0.0], [0.0, 10.298, 0.0], [0.0, 0.0, 40.32]], "symbols": "Se Pd Pd Pd Se Se Pd Pd Se Pd Pd Se Pd Pd Pd Se Se Pd Pd Se Pd Pd Se Pd Pd Pd Se Se Pd Pd Se Pd Pd Se Pd Pd Pd Se Se Pd Pd Se Pd Pd Ir Ir Y Ir Ir Y Ir Ir Y Ir Ir Y Ir Ir Y Ir Ir Y Ir Ir Y Ir Ir Y Ir Ir Y Ir Ir Y Ir Ir Y Ir Ir Y Ir Ir Y Ir Ir Y", "substrate_atoms": 44, "positions_from_the_learned_potential_A": [[4.54, 2.09, 6.95], [0.89, 3.74, 7.5], [2.64, 7.93, 7.85], [4.56, 10.23, 8.14], [1.79, 10.21, 8.01], [2.73, 5.38, 7.75], [2.8, 2.2, 8.61], [0.82, 6.33, 8.93], [4.5, 7.98, 9.39], [4.33, 4.32, 9.32], [0.94, 9.48, 10.24], [0.99, 2.95, 10.19], [4.53, 1.4, 10.63], [2.64, 7.42, 10.91], [0.9, 5.11, 11.5], [3.53, 5.13, 11.52], [2.73, 0.09, 11.56], [2.62, 2.82, 12.1], [4.45, 8.93, 12.38], [0.98, 7.42, 12.72], [0.79, 0.85, 12.81], [4.52, 6.0, 13.67], [4.34, 2.27, 13.77], [0.86, 3.78, 14.1], [2.69, 7.97, 14.38], [4.36, 10.27, 14.94], [1.74, 10.26, 14.95], [2.71, 5.09, 15.05], [2.68, 2.25, 15.55], [0.82, 6.49, 15.81], [4.31, 8.0, 16.22], [4.63, 4.12, 16.42], [0.71, 9.47, 17.12], [1.07, 2.68, 17.32], [4.4, 1.31, 17.52], [2.59, 7.6, 17.9], [2.15, 5.0, 17.63], [3.83, 3.74, 19.04], [2.69, 10.13, 18.42], [3.45, 1.47, 20.23], [4.75, 8.77, 19.48], [0.94, 6.67, 19.56], [0.79, 0.98, 19.88], [3.45, 6.04, 20.14], [2.23, 4.98, 33.36], [2.23, 2.35, 33.37], [4.89, 6.26, 32.76], [0.87, 3.68, 31.57], [3.59, 3.68, 31.56], [2.23, 6.25, 30.68], [4.89, 2.36, 29.69], [4.89, 4.98, 29.68], [2.23, 3.68, 28.72], [3.56, 6.25, 27.75], [0.9, 6.25, 27.75], [4.89, 3.68, 26.8], [2.25, 4.97, 25.88], [2.23, 2.38, 25.87], [4.88, 6.3, 24.89], [0.94, 3.71, 23.97], [3.57, 3.66, 23.99], [2.18, 6.15, 22.9], [4.95, 2.37, 22.19], [4.82, 5.01, 22.24], [1.15, 3.8, 20.16], [2.23, 10.13, 33.36], [2.23, 7.5, 33.37], [4.89, 1.11, 32.76], [0.87, 8.83, 31.57], [3.59, 8.83, 31.56], [2.23, 1.1, 30.68], [4.89, 7.51, 29.69], [4.89, 10.13, 29.68], [2.23, 8.83, 28.72], [3.56, 1.1, 27.75], [0.9, 1.1, 27.75], [4.89, 8.83, 26.8], [2.24, 10.11, 25.79], [2.22, 7.54, 25.81], [4.89, 1.06, 24.87], [0.92, 8.84, 23.8], [3.51, 8.8, 23.8], [2.22, 1.26, 22.88], [4.85, 7.5, 21.96], [4.84, 10.15, 21.98], [2.19, 8.86, 20.95]], "relaxed_positions_A": [[4.54, 2.09, 6.95], [0.89, 3.74, 7.5], [2.64, 7.93, 7.85], [4.56, 10.23, 8.14], [1.79, 10.21, 8.01], [2.73, 5.38, 7.75], [2.8, 2.2, 8.61], [0.82, 6.33, 8.93], [4.5, 7.98, 9.39], [4.33, 4.32, 9.32], [0.94, 9.48, 10.24], [0.99, 2.95, 10.19], [4.53, 1.4, 10.63], [2.64, 7.42, 10.91], [0.9, 5.11, 11.5], [3.53, 5.13, 11.52], [2.73, 0.09, 11.56], [2.62, 2.82, 12.1], [4.45, 8.93, 12.38], [0.98, 7.42, 12.72], [0.79, 0.85, 12.81], [4.52, 6.0, 13.67], [4.34, 2.27, 13.77], [0.86, 3.78, 14.1], [2.69, 7.97, 14.38], [4.36, 10.26, 14.98], [1.71, 10.26, 14.96], [2.65, 5.18, 15.0], [2.69, 2.26, 15.53], [0.8, 6.57, 15.83], [4.25, 8.02, 16.27], [4.58, 4.19, 16.28], [0.65, 9.48, 17.18], [0.99, 2.74, 17.2], [4.39, 1.37, 17.58], [2.53, 7.62, 17.99], [2.2, 5.01, 17.58], [3.72, 3.74, 19.05], [2.62, 10.2, 18.46], [3.45, 1.41, 20.32], [4.68, 8.77, 19.53], [0.89, 6.7, 19.69], [0.76, 0.96, 19.96], [3.39, 6.03, 20.23], [2.27, 4.96, 33.42], [2.26, 2.33, 33.42], [4.92, 6.24, 32.82], [0.91, 3.66, 31.62], [3.62, 3.66, 31.62], [2.27, 6.23, 30.74], [4.92, 2.34, 29.75], [4.93, 4.97, 29.74], [2.27, 3.66, 28.77], [3.6, 6.23, 27.81], [0.94, 6.24, 27.81], [4.93, 3.66, 26.86], [2.29, 4.96, 25.93], [2.27, 2.36, 25.91], [4.89, 6.28, 24.91], [0.92, 3.69, 24.09], [3.6, 3.67, 24.05], [2.18, 6.1, 22.92], [4.98, 2.39, 22.21], [4.84, 4.98, 22.24], [1.05, 3.8, 20.03], [2.27, 10.11, 33.42], [2.26, 7.48, 33.42], [4.92, 1.09, 32.82], [0.91, 8.81, 31.62], [3.62, 8.81, 31.62], [2.27, 1.09, 30.74], [4.92, 7.49, 29.75], [4.93, 10.11, 29.74], [2.27, 8.81, 28.77], [3.6, 1.09, 27.81], [0.94, 1.09, 27.81], [4.93, 8.81, 26.86], [2.27, 10.1, 25.82], [2.24, 7.52, 25.87], [4.92, 1.05, 24.89], [0.92, 8.81, 23.9], [3.52, 8.77, 23.86], [2.23, 1.3, 22.91], [4.89, 7.51, 22.01], [4.86, 10.13, 22.08], [2.19, 8.88, 21.0]], "largest_force_eV_per_A": 0.049}, "notes_on_the_results": {"warnings": ["The joined cell has rearranged, moving an atom of Pd in Pd₇Se₄ by 2.0 Å and an atom of Y in YIr₂ by 1.6 Å, and another search could end elsewhere.", "The crystals have begun to react or mix, and the values include that. These atoms have lost at least half of their shortest bonds to their own crystal, and are bonded to the other: 1 Y of YIr₂ (from Ir to Se).", "Alone, the slab of Pd₇Se₄ has rearranged, moving an atom of Pd by 2.3 Å. Its bare levels are that slab's, and the work is measured against it."]}, "run_times": ["structure search with the learned potential PET-MAD and D3 (86 atoms): 472 s on 16 vCPUs (AMD EPYC).", "r²SCAN+rVV10 relaxation of a slab in our DFT code, 7 runs (42 to 86 atoms): 32 to 284 s each on 16 vCPUs (AMD EPYC).", "r²SCAN+rVV10 single point of a slab in our DFT code, 7 runs (42 to 86 atoms): 51 to 325 s each on 16 vCPUs (AMD EPYC, Intel Xeon)."]}